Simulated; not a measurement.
{"formula": "YBi2O4Cl", "space_group": "P4/mmm", "property": "electric field gradients and quadrupole couplings", "method": {"name": "r²SCAN", "program": "dft", "known_error": "In our tests on 74 crystals, 83 quadrupole couplings of various elements lay typically 10% from the measured ones, and within 25% four times in five, though small ones can be far off."}, "notes": ["The gradients are for atoms at rest. Vzz is the tensor's principal value of largest size. A coupling is the size of eQVzz/h, for the isotope's tabulated quadrupole moment Q (Stone, IAEA, INDC(NDS)-0833, 2021, and for Bi arXiv:2503.19488). The gradients are calculated with harder PAW data than usual, which can change the gradients at elements other than Bi by about a tenth.", "Spin–orbit coupling is left out, which can move the gradients at and beside Bi. In our tests it moved some heavy elements' by next to nothing, and Bi's in Bi₂Se₃ by over half.", "The remaining notes are on the crystal's structure and ground state.", "The gap in r²SCAN is typically 20 to 30% too narrow, by our tests.", "With spin–orbit coupling a gap in r²SCAN is usually too narrow, so it needn't be nearer the real one than the gap without."], "caution": "Some of these results are doubtful; see the notes after them.", "structure": {"cell": {"a": 3.86, "c": 8.981}, "sites": [["Y", "1a", 0, 0, 0], ["Bi", "2h", 0.5, 0.5, 0.2773], ["O", "4i", 0, 0.5, 0.1538], ["Cl", "1b", 0, 0, 0.5]], "relaxed_in": "r²SCAN", "starting_structure": "a measured one from the Crystallography Open Database"}, "values": {"sites": {"Y": {"Vzz_1e21_V_per_m2": -2.38, "asymmetry": 0.0}, "Bi": {"Vzz_1e21_V_per_m2": -25.7, "asymmetry": 0.0, "Vzz_axis": "along c", "isotope": "209Bi", "quadrupole_coupling_size_MHz": 262, "highest_NQR_line_MHz": 43.7}, "O": {"Vzz_1e21_V_per_m2": 6.5, "asymmetry": 0.95, "isotope": "17O", "quadrupole_coupling_size_MHz": 4.02, "highest_NQR_line_MHz": 1.07}, "Cl": {"Vzz_1e21_V_per_m2": 0.57, "asymmetry": 0.0, "isotope": "35Cl", "quadrupole_coupling_size_MHz": 1.12, "highest_NQR_line_MHz": 0.559}}}, "ground_state": {"method": "r²SCAN", "program": "dft", "energy_above_hull_meV_per_atom": 0, "magnetic_order": "none"}, "notes_on_the_results": {"notes": ["By Löwdin's projections, Bi's p orbital along the axis of Vzz holds 0.67 electrons, and the two across it 0.53 each on average. These counts move charge from anions to cations, so they compare only between sites with like neighbours, and to about 0.03 electron. In our tests an imbalance of under 0.2 electron followed the gradient poorly.", "Where the asymmetry is near 1, Vzz's sign and axis say little."]}, "run_times": {"this_property": ["r²SCAN single point with electric field gradients (8 atoms, 294 k-points, 800 eV cutoff): 13 s on 4 vCPUs (AMD EPYC).", "r²SCAN single point (8 atoms, 294 k-points): 4 s on 4 vCPUs (AMD EPYC).", "Together these used 68 vCPU-seconds."]}}